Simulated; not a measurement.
{"fragment": "SiBrCl", "formula": "SiBrCl", "face": "Mo₃Si(110)", "about": "Part of a network of reactions for the thermal atomic layer deposition of Mo3Si on itself. The slab was cut from the crystal at rev-vdW-DF2's lattice (a = 4.891 Å), and is 6.7 Å thick, with its lowest 44% of atoms held and Si outermost. In rev-vdW-DF2 it had the lowest surface energy of 15 endings of 5 low-index faces that aren't polar, each in its smallest cell, at chemical potentials midway between those of the film's equilibria with its two neighbouring solids. In rev-vdW-DF2's tests of this slab with Cl, CO and an adatom, a finer k-mesh than the energies' moved an energy of adsorption by up to 0.008 eV (0.5%), a wider cell (where the site was the same) by 0.005 eV (0.3%), and more held layers by 0.05 eV (3.1%), where the percentages are of those energies' mean size.", "method": "Plane-wave PAW DFT. rev-vdW-DF2 made the structures and vibrations, from starts that learned potentials proposed, and r²SCAN+rVV10, optB88-vdW and RPBE are single points on those structures. optB88-vdW is close kin to rev-vdW-DF2, so their agreement shows little, and RPBE has no dispersion, so it binds large fragments too weakly. A star marks what is adsorbed. Each fragment is alone in its cell on a clean face, where a film that grows is crowded and rough. Energies are electronic, with no zero-point energy unless they say so. The slab is Mo48Si24, with its lowest 32 atoms held, in a cell of 1.35 nm² by 22.5 Å, with a dipole correction. Its k-mesh is 2×2 shifted for structures and 3×3 shifted for energies, which are extrapolated from a Gaussian smearing of 0.2 eV. Each energy had a search for lower electronic states. rev-vdW-DF2's also tested for a magnet, and the other methods have spin only where it found one. Free molecules and solids were relaxed in rev-vdW-DF2 too, in cells and meshes of their own, and each method has one cutoff for them and the slab. Atoms count as bonded within 1.22 times the sum of their covalent radii plus 0.1 Å, and hollows of different stacking aren't told apart. Wavenumbers are with the slab held still, so by the reduced mass the stretch of a bond to one of its atoms is too low, by up to about half where that atom is much the lighter.", "search": "The learned potential PET-MAD relaxed 112 starts, which were made by docking it at random sites. It then tried 64 changes to the lowest. Another learned potential relaxed 144 more starts. DFT relaxed 5 of the proposed structures.", "known_errors": ["Against 9 binding energies of H, O and small molecules on Ru, Rh and Ir, derived from measurements, the mean absolute error was 0.33 eV (29% of the mean size) in rev-vdW-DF2, 0.49 (43%) in r²SCAN+rVV10, 0.33 (29%) in optB88-vdW and 0.29 (25%) in RPBE. In rev-vdW-DF2, all of them were too strong. RPBE's error is mostly that of NH₃ and two alkanes, which it binds too weakly or not at all. In rev-vdW-DF2, 7 differences between them of over 0.2 eV (0.61 on average) were 25% off, and 100% had the right sign. So rev-vdW-DF2 missed our pass mark (0.2 eV and 25%, with differences under 50% off and 85% right in sign). Trends between faces are barely tested. No measured case had a halogen, a precursor or a large ligand, or was on Mo or a compound.", "A random 75 early fragments were searched again, about three times as hard and from another seed. In rev-vdW-DF2 that found a state over 0.1 eV lower (3% of a mean formation energy) in 6 of them, by at most 0.8 eV. The larger ones among them had had about 50 to 65 starts on PET-MAD, where later ones have 112."], "first_starts_that_became_something_else_on_PET-MAD": {"SiCl* + Br*": 4, "SiBr* + Cl*": 2, "Br* + Cl* + Si*": 1}, "formation_energy_eV": {"reaction": "HCl(g) + SiH4(g) + HBr(g) → SiBrCl* + 3 H2(g)", "rev-vdW-DF2": -2.69, "r²SCAN+rVV10": -2.7, "optB88-vdW": -2.69, "RPBE": -1.83, "range": "0.87 eV, 35% of their mean size (0.01 eV without RPBE)", "signs": "agree"}, "in_rev-vdW-DF2": {"bonded": "Si to 1 Mo and 1 Si; Br to 1 Mo", "bonds_to_the_slab_Å": {"Si2–Si(s)": [2.37], "Si2–Mo(s)": [2.46], "Br3–Mo(s)": [2.81]}, "own_bonds_Å": {"Cl1–Si2": 2.08, "Si2–Br3": 2.39}, "bader_charge_e": -0.27, "bader_charges_e": {"Cl1": -0.73, "Si2": 1.02, "Br3": -0.56}, "work_function_eV": {"clean": 4.7, "with_it": 4.9}, "d_band_centre_of_the_bonded_atoms_when_clean_eV": -0.28, "largest_move_of_a_slab_atom_Å": 0.15, "wavenumbers_cm-1": "49 58 63 106 114 180 227 310 528", "poses_and_their_eV_above_it_on_the_structures_mesh": [["Si to 1 Mo and 1 Si; Br to 1 Mo", 0.0], ["Cl to 1 Mo; Si to 2 Mo and 1 Si", 0.08], ["Si to 1 Mo and 1 Si; Br to 1 Mo", 0.11], ["Si to 2 Mo and 2 Si; Br to 1 Mo", 0.31]], "structure_Å": "Cl1 0.00 0.00 3.43; Si2 0.95 -0.55 1.66; Br3 2.19 -2.49 2.31; Mo(s) 1.50 0.50 -0.48; Si(s) -0.20 -1.77 -0.01; Mo(s) 2.30 -2.58 -0.50"}, "run_times": ["a search for a fragment's poses with the learned potential PET-MAD (75 atoms): 368 s on 16 vCPUs (AMD EPYC).", "relaxations with a learned potential, and not DFT (75 atoms): 7 s on one shared H100.", "rev-vdW-DF2 relaxation of a slab, 6 runs (72 to 75 atoms): 31 to 118 s each on 16 vCPUs (AMD EPYC).", "rev-vdW-DF2 single point on a slab, with a search for lower electronic states, 4 runs (72 to 75 atoms): 19 to 408 s each on 16 vCPUs (AMD EPYC).", "r²SCAN+rVV10 single point on a slab, with a search for lower electronic states, 2 runs (72 to 75 atoms): 95 to 244 s each on 16 vCPUs (AMD EPYC).", "optB88-vdW single point on a slab, with a search for lower electronic states, 2 runs (72 to 75 atoms): 30 to 75 s each on 16 vCPUs (AMD EPYC).", "RPBE single point on a slab, with a search for lower electronic states, 2 runs (72 to 75 atoms): 39 to 48 s each on 16 vCPUs (AMD EPYC).", "rev-vdW-DF2 force constants of an adsorbate by finite differences in the DFT code (75 atoms): 397 s on 16 vCPUs (AMD EPYC)."]}